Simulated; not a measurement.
{"formula": "FeNiAu2", "space_group": "P4mm", "property": "band gap", "method": {"name": "HSE06, without phonons or spin–orbit coupling", "program": "dft", "known_error": "In our tests HSE06 closed several narrow gaps, of up to 0.3 eV, and an optical one of 0.75 eV. A zero can also be false where the real crystal has a lower symmetry."}, "notes": ["The remaining notes are on the crystal's structure and ground state.", "r²SCAN puts the magnetic metals Cr, Fe and Co too low in energy beside many of their compounds, so one that has been made can seem unstable, most of all where that element is among its competing phases.", "r²SCAN can give a metal moments that are too large, or that the real one lacks, and can choose the wrong order."], "values": {"band_gap_eV": 0.0}, "structure": {"cell": {"a": 2.913, "c": 6.87}, "sites": [["Fe", "1a", 0, 0, 0], ["Ni", "1b", 0.5, 0.5, 0.1832], ["Au", "1a", 0, 0, 0.4321], ["Au", "1b", 0.5, 0.5, 0.7399]], "relaxed_in": "r²SCAN", "starting_structure": "a calculated one from the Alexandria database"}, "ground_state": {"method": "r²SCAN", "program": "dft", "energy_above_hull_meV_per_atom": 78, "band_gap_eV": 0.0, "band_gap_with_spin_orbit_eV": 0.0, "magnetic_order": "ferromagnetic"}, "notes_on_the_results": {"notes": ["Neither spin has a gap at the Fermi level in HSE06.", "HSE06's result is from a start with a U on the d or f orbitals (but none in the result), which ends 19 meV per atom below the usual start, with no atom moved."]}, "run_times": {"this_property": ["HSE06 single point with band energies, 2 runs (4 atoms, 324 k-points, bands at 8 k-points, spin-polarised): 38 to 41 s each on 16 vCPUs (AMD EPYC).", "HSE06 single point (4 atoms, 324 k-points, spin-polarised): 20 s on 16 vCPUs (AMD EPYC).", "Together these used 26 vCPU-minutes."]}}